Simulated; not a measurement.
{"formula": "CsAg2AsO4", "space_group": "I-42m", "property": "refractive index and optical absorption", "method": {"name": "r²SCAN by independent particles, moved to HSE06's gap, without excitons, local fields, phonons or spin–orbit coupling", "program": "dft", "known_error": "In our tests on 54 crystals with direct gaps over 1.2 eV, it missed the refractive index measured below the gap by 3% on average, while Abbe numbers were about a quarter too high, and absorption near the edge was often only half the measured."}, "notes": ["The onsets share the error of HSE06's gap. In our tests on 80 compounds of Cu or Ag, HSE06 missed the measured gap by 0.35 eV on average, and was usually too narrow.", "The remaining notes are on the crystal's structure and ground state.", "r²SCAN puts Cu's and Ag's filled d levels too high, so such a compound's gap is typically 0.8 to 1.5 eV too narrow, and can close."], "caution": "Some of these results are doubtful; see the notes after them.", "values": {"refractive_index_at_long_wavelengths": 1.89, "electronic_permittivity": 3.58, "refractive_index_at_589_nm": 1.94, "refractive_index_at_589_nm_by_polarisation": {"across c": 1.95, "along c": 1.91}, "birefringence_at_long_wavelengths": 0.031, "birefringence_at_589_nm": 0.035, "abbe_number": null, "onset_of_direct_absorption_at_1_per_μm_eV": 3.21, "onset_above_band_gap_eV": 0.79, "onset_of_direct_absorption_at_10_per_μm_eV": 4.99, "direct_absorption_at_589_nm_per_μm": 0, "efficiency_of_an_ideal_solar_cell_0.5_μm_thick_by_direct_absorption_percent": 2.2}, "structure": {"cell": {"a": 5.926, "c": 7.656}, "sites": [["Cs", "2a", 0, 0, 0], ["Ag", "4d", 0, 0.5, 0.25], ["As", "2b", 0, 0, 0.5], ["O", "8i", 0.1657, 0.1657, 0.3712]], "relaxed_in": "r²SCAN", "starting_structure": "a calculated one from the Open Quantum Materials Database"}, "ground_state": {"method": "r²SCAN", "program": "dft", "energy_above_hull_meV_per_atom": 5, "magnetic_order": "none"}, "notes_on_the_results": {"notes": ["Every transition is moved up by 1.21 eV, which makes the least direct gap 3.05 eV, as in HSE06. The band gap in HSE06 is 2.42 eV, and without phonons nothing is absorbed between the two.", "The transition across r²SCAN's least direct gap, at Γ, is weak: its Kane energy 2|p|²/m is 0.66 eV, as a mean over polarisations (0.00 across c and 2.0 along c). The first transition at that point whose mean Kane energy is 1 eV or more lies 0.33 eV higher.", "Some polarisation reaches 1 per μm at 3.07 eV, and at 3.39 eV all of them do, a spread of 0.32 eV. By axis, it is first reached at 3.39 eV across c and 3.07 eV along c.", "Up to 10 eV, the mean ε₂, smoothed by 0.1 eV, has peaks of 3.5 at 8.1 eV and 3.4 at 8.8 eV.", "The mean index rises by 0.0387 from 656 to 486 nm, for an Abbe number of 24.2, which doesn't count, since with phonons the crystal would absorb some of that light across its indirect gap.", "Sunlight (AM1.5G) offers 7.2 mA/cm² above the band gap of 2.42 eV, of which a film 500 nm thick on a mirror, with no reflection at its front, absorbs 1.1 by direct transitions. With only the radiative loss of a perfect absorber with that gap, a film's efficiency would be 2.2%. With so indirect a gap a real film also absorbs with a phonon's help, as silicon does, and could be far more efficient."]}, "run_times": {"this_property": ["HSE06 single point with band energies (8 atoms, 5×5×5 k-mesh, bands at 4 k-points): 27 s on 16 vCPUs (Intel Xeon).", "r²SCAN single point with independent-particle optics (8 atoms, 5×5×5 k-mesh, 71 bands, k·p interpolation between the k-points): 24 s on 4 vCPUs (Intel Xeon).", "r²SCAN single point with independent-particle optics (8 atoms, 5×5×5 k-mesh, 1 k-point for the optics, 13 empty bands): 10 s on 4 vCPUs (Intel Xeon).", "Together these used 9.5 vCPU-minutes."]}}